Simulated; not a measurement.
{"formula": "Mg6ZnSn", "space_group": "Amm2", "property": "electric field gradients and quadrupole couplings", "method": {"name": "r²SCAN", "program": "dft", "known_error": "In our tests on 74 crystals, 83 quadrupole couplings of various elements lay typically 10% from the measured ones, and within 25% four times in five, though small ones can be far off."}, "notes": ["The gradients are for atoms at rest. Vzz is the tensor's principal value of largest size. A coupling is the size of eQVzz/h, for the isotope's tabulated quadrupole moment Q (Stone, IAEA, INDC(NDS)-0833, 2021). A site's number counts its element's sites in the structure's order.", "Spin–orbit coupling is left out, which can move the gradients at and beside Sn. In our tests it moved some heavy elements' by next to nothing, and Bi's in Bi₂Se₃ by over half."], "caution": "Some of these results are doubtful; see the notes after them.", "values": {"sites": {"Mg1": {"Vzz_1e21_V_per_m2": -0.14, "asymmetry": 0.27, "isotope": "25Mg", "quadrupole_coupling_size_MHz": 0.67, "highest_NQR_line_MHz": 0.198}, "Mg2": {"Vzz_1e21_V_per_m2": -0.39, "asymmetry": 0.79, "isotope": "25Mg", "quadrupole_coupling_size_MHz": 1.87, "highest_NQR_line_MHz": 0.511}, "Mg3": {"Vzz_1e21_V_per_m2": -0.41, "asymmetry": 0.24, "isotope": "25Mg", "quadrupole_coupling_size_MHz": 1.98, "highest_NQR_line_MHz": 0.586}, "Mg4": {"Vzz_1e21_V_per_m2": 0.27, "asymmetry": 0.62, "isotope": "25Mg", "quadrupole_coupling_size_MHz": 1.28, "highest_NQR_line_MHz": 0.361}, "Zn": {"Vzz_1e21_V_per_m2": 2.55, "asymmetry": 0.16, "Vzz_axis": "along b (towards a neighbouring Sn)", "isotope": "67Zn", "quadrupole_coupling_size_MHz": 7.53, "highest_NQR_line_MHz": 2.25}, "Sn": {"Vzz_1e21_V_per_m2": 4.6, "asymmetry": 0.42}}}, "structure": {"cell": {"a": 4.97, "b": 6.511, "c": 10.564}, "sites": [["Mg", "2a", 0, 0, 0], ["Mg", "2a", 0, 0, 0.4994], ["Mg", "4d", 0, 0.2376, 0.2465], ["Mg", "4e", 0.5, 0.2495, 0.4219], ["Zn", "2b", 0.5, 0, 0.167], ["Sn", "2b", 0.5, 0, 0.6731]], "relaxed_in": "r²SCAN", "starting_structure": "a calculated one from the Alexandria database"}, "ground_state": {"method": "r²SCAN", "program": "dft", "energy_above_hull_meV_per_atom": 106, "magnetic_order": "none"}, "notes_on_the_results": {"notes": ["At Mg1, Mg2, Mg3, Mg4 and Sn, a coarser mesh of k-points may change the gradient by up to a quarter, or by 0.04 × 10²¹ V/m² where it is small.", "The remaining notes are on the crystal's structure and ground state.", "Another structure of this formula, one from Alexandria in space group P4/mmm, lies 48 meV per atom below the crystal."]}, "run_times": {"this_property": ["r²SCAN single point with electric field gradients, 2 runs (8 atoms): 26 s (1,100 k-points) and 36 s (2,376 k-points) on 16 vCPUs (Intel Xeon)."]}}